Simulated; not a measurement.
{"formula": "Ag5Mg3F12", "space_group": "P-62m", "property": "magnetic ground state among collinear orders", "method": {"name": "r²SCAN", "program": "dft", "known_error": "On oxides and halides that come out as metals without a U in our tests, it told rightly whether a magnet has a net moment or is an antiferromagnet in 25 of 44, and gave moments to 32 of 38 that have no magnetic order. Its competing phases and elements may have used one too. Put on one zero, their energies agreed within 0.13 meV per atom in nine of ten, but about one magnetic run in fifty ended in another state."}, "notes": ["The moments are spins alone, and a site's is that within a sphere whose radius is about 0.4 of its atom's shortest bond.", "A label such as Ag1 counts that element's sites, in the structure's order.", "Without a U, r²SCAN can turn an insulating oxide or halide with moments into a metal.", "r²SCAN can give a metal moments that are too large, or that the real one lacks, and can choose the wrong order."], "caution": "Some of these results are doubtful; see the notes after them.", "structure": {"cell": {"a": 9.786, "c": 3.083}, "sites": [["Ag", "2c", "1/3", "2/3", 0], ["Ag", "3f", 0.2782, 0, 0], ["Mg", "3g", 0.6592, 0, 0.5], ["F", "3f", 0.5319, 0, 0], ["F", "3f", 0.7946, 0, 0], ["F", "6k", 0.213, 0.4459, 0.5]], "relaxed_in": "r²SCAN", "starting_structure": "a calculated one from the Alexandria database"}, "values": {"magnetic_order": "ferromagnetic", "kind_of_order_is_decided_in_this_method": false, "net_moment_μB_per_formula_unit": 0.96, "magnetisation_T": 0.044, "site_moments_μB": {"Ag1": 0.15, "Ag2": 0.12, "F3": 0.04}, "spin_polarisation_at_fermi_level_percent": -71, "whole_band_gap_of_the_insulating_spin_eV": 2.48, "list_of_orders": [{"order": "parallel spins", "energy_meV_per_magnetic_atom": 0}, {"order": "no moments", "energy_meV_per_magnetic_atom": 0.8}]}, "ground_state": {"method": "r²SCAN", "program": "dft", "energy_above_hull_meV_per_atom": 33}, "notes_on_the_results": {"notes": ["By their coarse meshes of k-points, the list's energies can be several meV off.", "The polarisation is averaged over about 0.1 eV, and is negative since it favours the minority spin.", "The magnetic order is undecided, since the lowest states are too close to rank with confidence. One of them has no moments, and the values are for another. The pairs that F bridges at over 140° are Ag–F–Ag at 4.71 Å (149 to 150°).", "No state is clearly lower than this one, of those found from seven collinear starts. The list's distances and energies, per Ag, are from rougher runs with fewer k-points, on the structure relaxed from parallel spins. With the full k-points, and relaxed only where that promised a gain, the best other state lies 0.6 meV per Ag higher. One rougher run, whose opposed spins are slight within the atomic spheres, ended level with parallel spins, and isn't counted among the other states.", "It is a half-metal, with its gap in the majority spin. The polarisation's average reaches an edge of that gap, so the polarisation isn't a half-metal's 100% in the other spin, and the crystal may only be near one."]}}